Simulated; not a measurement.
{"formula": "Ni2Pt", "space_group": "P-1", "property": "relaxed structure and formation energy", "method": {"name": "r²SCAN", "program": "dft", "known_error": "On magnetic metals in our tests, it missed measured formation enthalpies by 0.08 eV per atom and volumes by 2% on average. Its competing phases and elements may have used any of our builds. Put on one zero, their energies agreed within 0.13 meV per atom in nine of ten, but about one magnetic run in fifty ended in another state."}, "notes": ["A learned potential took the relaxation's first steps, and DFT finished it. No distortion of lower symmetry was looked for, except any that an order of spins or orbitals brings, so the crystal may be unstable against one.", "The values with spin–orbit coupling rest on a further run, with no atom moved and the spins started along c. All the others leave it out.", "The hull is built from a list of measured and predicted phases of these elements, in the same method. Most of those were relaxed by a learned potential and then loosely by DFT, which in a few left the potential's cell as it was.", "In our tests the cohesive energies of 22 transition metals missed by 0.4 eV per atom on average, and a compound carries its elements' errors in proportion.", "The states at the Fermi level are averaged over about 0.1 eV.", "A label such as Ni1 counts that element's sites, in the structure's order.", "The formation energy is relative to ferromagnetic fcc Ni and fcc Pt.", "r²SCAN can give a metal moments that are too large, or that the real one lacks, and can choose the wrong order."], "values": {"formation_energy_eV_per_atom": -0.077, "energy_above_hull_meV_per_atom": 27, "cohesive_energy_eV_per_atom": 5.07, "band_gap_eV": 0.0, "states_at_fermi_level_per_eV_per_atom": 1.16, "unenhanced_sommerfeld_coefficient_mJ_per_K2_per_mol_of_atoms": 2.74, "density_g_per_cm3": 14.04, "volume_Å3_per_atom": 12.32, "magnetic_order": "ferromagnetic", "kind_of_order_is_decided_in_this_method": true, "net_moment_μB_per_formula_unit": 1.98, "formation_energy_with_spin_orbit_eV_per_atom": -0.074, "band_gap_with_spin_orbit_eV": 0.0, "states_at_fermi_level_with_spin_orbit_per_eV_per_atom": 1.18, "dimensions_of_bonding": 3, "is_polar": false, "nearest_neighbours_Å": {"Ni–Ni": 2.48, "Ni–Pt": 2.52}, "neighbours": {"Ni1": "9 Ni at 2.48 to 2.65 Å and 3 Pt (1 at 2.52, 1 at 2.53 and 1 at 2.54 Å) [cuboctahedron]", "Ni2": "6 Pt at 2.55 to 2.63 Å and 6 Ni at 2.56 to 2.69 Å [cuboctahedron]", "Ni3": "8 Ni at 2.50 to 2.65 Å and 4 Pt at 2.55 to 2.60 Å [cuboctahedron]", "Ni4": "7 Ni at 2.49 to 2.69 Å and 5 Pt at 2.54 to 2.74 Å [cuboctahedron]", "Pt1": "8 Ni at 2.53 to 2.74 Å and 4 Pt (1 at 2.66, 1 at 2.70 and 2 at 2.73 Å) [cuboctahedron]", "Pt2": "10 Ni at 2.52 to 2.63 Å and 2 Pt at 2.70 and 2.73 Å [cuboctahedron]"}, "lowest_mixture_of_other_formulas": [{"formula": "Ni3Pt", "space_group": "Pm-3m", "share_of_atoms": 0.667, "formation_energy_eV_per_atom": -0.09, "structure_is_from": "the Materials Project"}, {"formula": "NiPt", "space_group": "P4/mmm", "share_of_atoms": 0.333, "formation_energy_eV_per_atom": -0.132, "structure_is_from": "the Materials Project"}], "energy_above_that_mixture_meV_per_atom": 27}, "structure": {"cell": {"a": 4.492, "b": 5.178, "c": 6.873, "alpha": 78.66, "beta": 77.57, "gamma": 73.13}, "sites": [["Ni", "2i", 0.2405, 0.0777, 0.4209], ["Ni", "2i", 0.2427, 0.9166, 0.0868], ["Ni", "2i", 0.2472, 0.5872, 0.4207], ["Ni", "2i", 0.2504, 0.7503, 0.7389], ["Pt", "2i", 0.2554, 0.404, 0.0954], ["Pt", "2i", 0.261, 0.2386, 0.7402]], "relaxed_in": "r²SCAN", "before_relaxation": {"source": "a calculated one from the Alexandria database", "space_group": "P-1", "cell": {"a": 4.538, "b": 5.228, "c": 6.933, "alpha": 78.63, "beta": 77.49, "gamma": 73.04}, "sites": [["Ni", "2i", 0.2405, 0.0788, 0.4215], ["Ni", "2i", 0.241, 0.9165, 0.0866], ["Ni", "2i", 0.2463, 0.5864, 0.4211], ["Ni", "2i", 0.2518, 0.75, 0.7398], ["Pt", "2i", 0.2547, 0.405, 0.0945], ["Pt", "2i", 0.263, 0.2386, 0.741]]}}, "notes_on_the_results": {"notes": ["Another structure of this formula, one from Alexandria in space group Cmcm, lies 20 meV per atom below the crystal. That structure has a formation energy of −0.097 eV per atom and 12.3 Å³ per atom, and is listed with 6 atoms in its primitive cell. On its own mesh of k-points, that structure's gap is zero in r²SCAN."]}, "run_times": {"relaxation_and_ground_state": ["The learned potential PET-OMat, first guess at the structure, which DFT may not use (12 atoms): 11 s on 4 vCPUs (AMD EPYC).", "r²SCAN single point (12 atoms, 60 k-points, spin-polarised): 17 s on 4 vCPUs (AMD EPYC).", "r²SCAN single point, 50 runs: from 7 s (12 atoms, 240 k-points, light settings) to 2.1 min (24 atoms, 330 k-points, spin-polarised) on 16 vCPUs, summing to 27 min.", "r²SCAN relaxation, 5 runs (spin-polarised): from 77 s (12 atoms, 280 k-points, 5 steps) to 2.4 min (24 atoms, 160 k-points, 6 steps) on 16 vCPUs (Intel Xeon), summing to 9.4 min.", "r²SCAN single point, 3 runs (12 atoms, 240 k-points, spin-polarised, light settings): 2.1 to 4.7 min each on 32 vCPUs, summing to 9.7 min.", "r²SCAN single point with band energies, 2 runs (12 atoms, 660 k-points, bands at 377 k-points, spin-polarised): 2.6 to 4.5 min each on 16 vCPUs (Intel Xeon).", "r²SCAN single point with density of states (12 atoms, 140 k-points, 1,120-point k-mesh for the density of states, spin-polarised): 21 s on 16 vCPUs (AMD EPYC).", "r²SCAN+SOC single point with density of states (12 atoms, 140 k-points, 1,120-point k-mesh for the density of states): 3.0 min on 16 vCPUs (Intel Xeon).", "Together these used 18 vCPU-hours."]}}